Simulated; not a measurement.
{"material": "amorphous SiO₂/largely crystalline HfO₂ with an oxide layer of Cs, at 3.6×10¹⁴ cations/cm²", "family": "thinner and thicker dipole layers between amorphous silica and largely crystalline hafnia", "design": {"dopant": "Cs", "codopant": null, "share": 50, "cations": 4}, "added_cations_1e14_per_cm2": {"Cs": 3.63}, "method": "Learned potentials made this structure. NEP89 quenched the two films, and PET-MAD relaxed them, and then, with every mass set to 25 u, melted the middle of the stack at 5000 K, held it at 3200 K for 4.5 ps, cooled it to 1400 K in 9 ps and then to 100 K, and relaxed it. r²SCAN at 500 eV (PAW, Γ point, dipole correction) then relaxed it for up to 12 steps, towards 0.12 eV/Å. Atoms tagged 0 stayed where the potentials put them, and those tagged 2 moved as one body. The undoped stacks' and crystalline oxides' values were calculated beforehand in the DFT code, with the same PAW files. A threshold shift is the vacuum step of a blank, which is the same stack with a layer of HfO₂, less this stack's. The blank's layer has as many cations as this one. What HSE06 adds to the blank is taken from a blank with eight. No cell was tested for whether bonds still join the silica to the hafnia.", "check_against_measurements": "At this dose the method failed its check. With La, Al and Y, mean shifts from the blank were 0.165 V off, where predicting no shift gives 0.166, though the three came out in the measured order. From the stack with no layer, which wasn't the check's zero, they were 0.05 V off. The measured values were interpolated or scaled from other doses, and the other elements and quantities are unchecked at this one. No measured shift was compared for Cs.", "limits": "There is no silicon channel, gate metal or fixed charge, and the layer was put at the interface by hand. The potentials have no explicit long-range electrostatics. PET-MAD's energies favour large dipoles more than r²SCAN's do, so it probably exaggerates differences between layers. The slab's free faces can set its gap. The melt's height is fixed by an assumed volume for each oxide, which the added thickness mostly repeats.", "note": "This is one small glass. Its step scatters from glass to glass by 0.6 to 1.2 V, depending on the layer, so only the mean of many is a prediction. A state's shares are as the DFT code divides it among the atoms, and another division would give other shares.", "zero_of_the_shifts": "The blank only adds HfO₂ to HfO₂, which should shift nothing, yet its vacuum step lies 0.21 ± 0.05 V from that of the stack with no layer, for an unknown cause. So the zero of these shifts is unsure by about that much, and those from the blank were mostly more negative than the measured ones.", "threshold_shift_of_all_cells_V": {"mean": -1.535, "standard_error": 0.116, "cells": 126, "mean_from_the_stack_with_no_layer": -1.317}, "r2SCAN": {"vacuum_step_hafnia_less_silica_eV": 0.833, "slab_gap_eV": 3.295, "highest_filled_state_shares": {"O": 0.96, "Si": 0.0, "Hf": 0.04, "Cs": 0.0}, "lowest_empty_state_shares": {"O": 0.71, "Si": 0.23, "Hf": 0.0, "Cs": 0.06}, "threshold_shift_V": -1.64, "largest_force_left_eV_per_angstrom": 0.102, "dopants": {"Cs": {"effective_coordination_number": 4.68, "oxygen_bond_angstrom": 3.069, "share_of_its_oxygens_on_Si": 0.42, "share_of_its_oxygens_on_Hf": 0.63}}, "Si_O_Si_bridges": 48, "oxygens_on_one_Si": 1, "O_O_bonds": 0}, "HSE06_on_that_structure": {"vacuum_step_hafnia_less_silica_eV": 0.753, "slab_gap_eV": 4.244}, "structure_from_the_learned_potentials": {"cell_angstrom": [10.5, 10.5, 29.0], "elements": "O Si Si O O Si Si O O Si O O Si O O O O O Si O O O O O O O O O Si O O Si O O O Si Si O O O Si O O O Si O O Si O O Si Si Si O Si O O O O Si O O Si Si Si O Si Si O O O O Hf Hf O Hf Hf O O O Hf Hf O O O O O O O O O O Hf O O O Hf Hf Hf O O O O O O Hf O Hf O O O O O O O O O Hf Hf Hf O O O Hf O O O Hf O O Hf Hf Hf O O Hf O O Hf O O Hf O Hf Cs O Cs O Cs Cs", "tags": "100010111110100100110000101010101110111100001000010111000110101000100110121112112212122212122221121221112221121211222221211111121211212222111122111111", "positions_angstrom": [[10.262, 0.036, 10.208], [2.773, 7.508, 6.287], [5.548, 6.995, 7.091], [3.584, 1.217, 8.032], [2.555, 1.197, 10.322], [3.217, 6.475, 8.797], [10.412, 4.904, 10.756], [2.917, 5.246, 12.531], [4.584, 10.123, 9.969], [4.694, 9.736, 11.544], [8.222, 2.544, 9.417], [2.497, 7.604, 7.886], [2.455, 1.143, 11.94], [8.548, 8.969, 6.129], [0.393, 4.509, 6.866], [10.322, 8.784, 12.266], [6.854, 7.806, 7.603], [10.115, 5.268, 9.229], [3.973, 1.04, 9.535], [4.58, 8.172, 11.511], [9.142, 8.653, 8.699], [6.147, 5.694, 6.33], [2.276, 0.732, 5.9], [8.913, 0.657, 7.666], [1.222, 3.993, 10.887], [10.33, 0.14, 5.522], [0.963, 0.706, 12.444], [8.212, 4.478, 7.573], [10.232, 10.343, 11.823], [4.796, 1.503, 5.75], [9.083, 4.156, 11.355], [2.027, 4.667, 6.819], [3.062, 6.587, 10.402], [8.765, 0.221, 12.385], [5.163, 2.061, 9.984], [0.05, 9.358, 9.12], [5.264, 3.659, 9.736], [3.556, 0.038, 12.423], [6.146, 10.218, 12.16], [2.152, 7.757, 12.426], [6.69, 4.342, 7.03], [7.545, 0.778, 5.406], [4.416, 7.71, 6.135], [2.776, 3.269, 6.41], [7.386, 0.584, 11.599], [5.593, 3.934, 8.172], [2.401, 5.958, 5.852], [9.656, 5.201, 7.681], [9.346, 6.672, 7.07], [7.304, 2.18, 11.842], [8.824, 0.057, 6.134], [2.72, 4.011, 11.526], [0.823, 7.716, 11.531], [0.89, 8.26, 9.997], [1.202, 10.078, 6.227], [2.55, 5.073, 8.308], [4.798, 6.534, 8.451], [0.05, 6.284, 11.596], [3.879, 4.135, 10.382], [6.364, 1.635, 6.163], [6.548, 4.277, 10.556], [6.475, 1.238, 7.745], [7.83, 3.298, 10.803], [3.366, 1.736, 6.516], [7.773, 1.135, 8.728], [0.888, 9.844, 7.818], [3.54, 6.916, 12.036], [8.456, 7.984, 7.395], [6.737, 3.186, 5.918], [4.524, 6.709, 13.339], [7.496, 0.179, 10.015], [1.851, 8.677, 5.634], [7.809, 5.768, 19.258], [4.53, 2.165, 23.168], [2.85, 2.635, 12.384], [4.65, 3.346, 19.526], [0.591, 8.079, 19.446], [2.779, 1.016, 23.592], [1.961, 1.012, 16.699], [7.47, 1.988, 16.392], [2.777, 10.082, 22.065], [6.282, 10.08, 22.063], [1.672, 3.964, 17.537], [4.53, 3.418, 21.587], [5.776, 4.535, 15.095], [6.282, 8.708, 23.533], [9.78, 8.707, 23.545], [8.041, 8.67, 21.582], [2.893, 3.6, 14.978], [2.778, 6.269, 23.594], [6.173, 2.363, 18.716], [4.53, 0.693, 21.778], [9.777, 4.827, 22.069], [8.029, 5.945, 21.774], [6.281, 1.016, 23.592], [2.878, 9.826, 19.941], [8.01, 9.036, 19.367], [4.529, 7.415, 23.165], [2.901, 5.738, 17.931], [1.022, 8.669, 21.582], [8.032, 3.42, 21.585], [9.831, 9.747, 19.986], [9.218, 7.369, 19.07], [7.792, 9.944, 17.643], [1.029, 0.696, 21.776], [2.776, 4.828, 22.072], [4.528, 5.942, 21.779], [3.101, 2.611, 16.676], [6.184, 4.775, 19.986], [6.281, 3.457, 23.54], [0.488, 1.949, 19.122], [8.032, 0.696, 21.773], [1.138, 6.296, 18.674], [1.066, 9.234, 17.986], [1.028, 3.418, 21.589], [2.775, 8.708, 23.533], [6.28, 6.267, 23.592], [8.032, 2.163, 23.167], [6.28, 4.829, 22.069], [4.005, 5.194, 14.615], [4.531, 8.668, 21.582], [4.431, 4.228, 17.659], [7.641, 4.925, 17.511], [6.358, 3.556, 16.721], [2.828, 4.535, 19.914], [6.621, 7.498, 19.262], [9.641, 4.744, 19.9], [8.031, 7.415, 23.165], [4.79, 9.815, 17.719], [9.775, 3.455, 23.543], [1.793, 0.555, 18.65], [6.242, 0.713, 17.604], [1.026, 7.416, 23.166], [3.778, 7.169, 18.87], [9.776, 6.264, 23.594], [9.78, 10.077, 22.067], [9.779, 1.012, 23.594], [1.027, 5.944, 21.778], [4.695, 8.779, 19.394], [3.321, 1.973, 18.825], [4.929, 1.856, 16.379], [0.879, 3.839, 19.414], [2.779, 3.458, 23.544], [1.029, 2.162, 23.171], [7.35, 7.208, 11.269], [6.301, 10.088, 19.928], [10.046, 4.774, 15.711], [3.162, 6.273, 16.018], [9.735, 0.213, 15.782], [3.254, 9.149, 15.375]]}, "structure_after_r2SCAN": {"cell_angstrom": [10.5, 10.5, 29.0], "elements": "O Si Si O O Si Si O O Si O O Si O O O O O Si O O O O O O O O O Si O O Si O O O Si Si O O O Si O O O Si O O Si O O Si Si Si O Si O O O O Si O O Si Si Si O Si Si O O O O Hf Hf O Hf Hf O O O Hf Hf O O O O O O O O O O Hf O O O Hf Hf Hf O O O O O O Hf O Hf O O O O O O O O O Hf Hf Hf O O O Hf O O O Hf O O Hf Hf Hf O O Hf O O Hf O O Hf O Hf Cs O Cs O Cs Cs", "tags": "100010111110100100110000101010101110111100001000010111000110101000100110121112112212122212122221121221112221121211222221211111121211212222111122111111", "positions_angstrom": [[10.28, 0.041, 10.202], [2.773, 7.508, 6.287], [5.548, 6.995, 7.091], [3.584, 1.217, 8.032], [2.569, 1.179, 10.315], [3.217, 6.475, 8.797], [10.395, 4.91, 10.765], [3.019, 5.253, 12.515], [4.602, 10.094, 9.948], [4.744, 9.678, 11.519], [8.214, 2.552, 9.4], [2.497, 7.604, 7.886], [2.49, 1.116, 11.935], [8.548, 8.969, 6.129], [0.393, 4.509, 6.866], [10.298, 8.793, 12.26], [6.854, 7.806, 7.603], [10.115, 5.268, 9.229], [3.988, 1.017, 9.536], [4.654, 8.105, 11.507], [9.142, 8.653, 8.699], [6.147, 5.694, 6.33], [2.276, 0.732, 5.9], [8.913, 0.657, 7.666], [1.227, 4.028, 10.926], [10.33, 0.14, 5.522], [0.994, 0.692, 12.436], [8.212, 4.478, 7.573], [10.243, 10.351, 11.822], [4.796, 1.503, 5.75], [9.083, 4.128, 11.355], [2.027, 4.667, 6.819], [3.055, 6.596, 10.394], [8.791, 0.269, 12.383], [5.165, 2.054, 9.974], [0.05, 9.358, 9.12], [5.261, 3.656, 9.74], [3.59, -0.007, 12.378], [6.176, 10.188, 12.155], [2.115, 7.77, 12.389], [6.69, 4.342, 7.03], [7.545, 0.778, 5.406], [4.416, 7.71, 6.135], [2.776, 3.269, 6.41], [7.4, 0.572, 11.595], [5.593, 3.934, 8.172], [2.401, 5.958, 5.852], [9.656, 5.201, 7.681], [9.346, 6.672, 7.07], [7.288, 2.173, 11.827], [8.824, 0.057, 6.134], [2.737, 4.007, 11.538], [0.776, 7.72, 11.516], [0.877, 8.245, 9.98], [1.202, 10.078, 6.227], [2.55, 5.073, 8.308], [4.798, 6.534, 8.451], [0.015, 6.286, 11.607], [3.864, 4.121, 10.359], [6.364, 1.635, 6.163], [6.539, 4.275, 10.558], [6.475, 1.238, 7.745], [7.82, 3.295, 10.794], [3.366, 1.736, 6.516], [7.773, 1.135, 8.728], [0.888, 9.844, 7.818], [3.516, 6.95, 12.054], [8.456, 7.984, 7.395], [6.737, 3.186, 5.918], [4.334, 6.889, 13.498], [7.506, 0.187, 10.008], [1.851, 8.677, 5.634], [7.719, 5.98, 19.378], [4.445, 2.358, 23.244], [2.876, 2.618, 12.375], [4.555, 3.544, 19.623], [0.521, 8.326, 19.546], [2.694, 1.209, 23.668], [1.898, 1.191, 16.789], [7.362, 2.226, 16.49], [2.692, 10.275, 22.141], [6.197, 10.274, 22.139], [1.562, 4.167, 17.621], [4.445, 3.61, 21.662], [5.679, 4.816, 15.182], [6.197, 8.901, 23.609], [9.695, 8.9, 23.62], [7.956, 8.862, 21.658], [2.812, 3.685, 15.003], [2.692, 6.462, 23.67], [6.089, 2.597, 18.794], [4.445, 0.886, 21.854], [9.692, 5.02, 22.145], [7.944, 6.138, 21.85], [6.196, 1.209, 23.667], [2.753, 9.953, 20.002], [7.939, 9.247, 19.427], [4.444, 7.608, 23.241], [2.839, 5.924, 18.06], [0.936, 8.862, 21.658], [7.947, 3.612, 21.661], [9.756, 9.963, 20.047], [9.152, 7.579, 19.093], [7.707, 10.132, 17.677], [0.944, 0.889, 21.852], [2.691, 5.021, 22.148], [4.443, 6.136, 21.855], [2.999, 2.808, 16.773], [6.09, 4.977, 20.054], [6.196, 3.65, 23.616], [0.364, 2.107, 19.166], [7.947, 0.889, 21.849], [1.114, 6.576, 18.773], [0.97, 9.42, 18.023], [0.943, 3.611, 21.665], [2.69, 8.901, 23.609], [6.194, 6.46, 23.668], [7.947, 2.356, 23.243], [6.194, 5.022, 22.144], [3.841, 5.326, 14.73], [4.446, 8.861, 21.658], [4.331, 4.406, 17.733], [7.547, 5.186, 17.597], [6.274, 3.783, 16.842], [2.748, 4.748, 19.978], [6.557, 7.717, 19.379], [9.576, 4.942, 19.94], [7.946, 7.608, 23.24], [4.694, 10.027, 17.794], [9.69, 3.648, 23.619], [1.698, 0.73, 18.726], [6.152, 0.917, 17.718], [0.941, 7.609, 23.242], [3.86, 7.365, 18.787], [9.691, 6.456, 23.67], [9.695, 10.27, 22.143], [9.694, 1.205, 23.67], [0.942, 6.137, 21.854], [4.625, 8.985, 19.474], [3.202, 2.166, 18.944], [4.838, 2.069, 16.493], [0.782, 3.969, 19.504], [2.694, 3.651, 23.62], [0.944, 2.355, 23.247], [7.177, 6.712, 13.243], [6.226, 10.319, 19.967], [10.114, 5.999, 16.289], [2.92, 6.383, 16.091], [9.648, 0.763, 15.89], [3.134, 9.292, 15.514]]}, "run_times": ["melt and quench of 2 cells with the learned potential PET-MAD, 64 runs (150 atoms): 2,106 to 4,467 s each on 4 vCPUs (AMD EPYC, Intel Xeon).", "r²SCAN relaxation, 127 runs (150 atoms): 109 to 1,030 s each on 16 vCPUs (AMD EPYC, Intel Xeon).", "HSE06 single point, 4 runs (150 atoms): 405 to 669 s each on 16 vCPUs (AMD EPYC, Intel Xeon)."]}